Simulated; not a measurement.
{"formula": "MoS2", "space_group": "P6_3/mmc", "property": "a dopant's or impurity's charge states, levels and formation energy", "of": {"defect": "N on S's site"}, "series": ["Guests on S's site in MoS2 (P6_3/mmc)", "N on S's site in different crystals"], "results": {"r²SCAN+rVV10": {"method": {"name": "r²SCAN+rVV10 supercell at one k-point, searched from several starting structures in PBEsol, corrected for its size, and set against HSE06's band edges, with the energies of the states that are stable or nearly so from a larger supercell of 114 atoms at four k-points", "program": "VASP 6.6.1 for the supercells and the alignment of the band edges, and our DFT code for the host's permittivities, gap in HSE06 and competing phases, with our own scripts for the search, the relaxations and the size correction", "known_error": "As it's run here, 23 levels of single acceptors were 0.20 eV from measured ones on average, or 48% of their mean depth, and mostly too deep. It gave no value for 1 more, which may be the harder ones. The tests of the method as it's run here weren't blind: the calculation, and our rules for which values count, were refined after results on those cases had been seen, though nothing was fitted to them. With earlier builds and no larger supercell, a blind test missed our pass mark on 15 acceptors, whose depths were 0.20 eV from measured ones on average (75% of the mean depth), and mostly too large. Formation energies were checked only for 8 interstitial 3d metals in Si, and were 0.43 eV (16%) from measured ones on average, and mostly too low.", "formation_energies": "They are VASP's, all raised by 0.12 eV, which is our DFT code's difference from it on single points at a charge of −1, each with its own elements. That is because VASP's PAW files here are lighter."}, "values": {"host_band_gap_in_HSE06_eV": 1.48, "stable_charges": [0, -1], "transition_levels": [{"charges": "0/-1", "above_valence_band_eV": 0.11, "below_conduction_band_eV": 1.37, "kind": "probably a shallow acceptor"}], "formation_energy_with_fermi_level_at_valence_band_top_eV": {"0": 1.79, "-1": 1.9}, "formation_energy_with_fermi_level_in_mid_gap_eV": 1.16, "growth_for_these_energies": {"favours_the_defect": "most", "chemical_potentials_from_elements_at_0_K_eV": {"N": -1.03, "S": -1.38}, "in_equilibrium_with": ["N₂ gas at 1000 K and 1 bar", "solid Mo₅N₆ (structure by analogy)"]}, "unpaired_electrons": {"0": 1, "-1": 0}}, "bader_charges": {"method": "Bader's partition of r²SCAN+rVV10's density in our DFT code, on VASP's structures and spins, in units of e. They are usually much smaller than formal charges.", "by_the_cell's_charge": {"0": {"guest": -1.13, "atom_that_it_replaces": -0.66, "nearest_neighbours": [{"element": "Mo", "count": 3, "mean_charge": 1.47, "in_the_perfect_crystal": 1.32}]}, "−1": {"guest": -1.17, "atom_that_it_replaces": -0.66, "nearest_neighbours": [{"element": "Mo", "count": 3, "mean_charge": 1.44, "in_the_perfect_crystal": 1.32}]}}}, "second_code": {"method": "Our DFT code repeated the stable states in r²SCAN+rVV10 as single points on VASP's structures and spins, with its own PAW files and its own energies of the elements. It then searched each for a lower electronic state, with the spin free and the atoms held. The structures, the band edges, any change in a larger supercell and any hydrogen-like estimate are taken from the first calculation, so those aren't checked.", "levels_above_valence_band": {"(0/−1)": {"VASP_eV": 0.11, "dft_eV": 0.1, "difference_as_percent_of_the_gap": -0.5}}, "formation_energy_from_the_elements_in_mid_gap": {"VASP_eV": 1.39, "dft_eV": 1.51, "difference_as_percent": 8.5}, "search_by_charge": {"0": "It found no state more than 0.05 eV lower.", "−1": "It found no state more than 0.05 eV lower."}}}, "HSE06": {"method": {"name": "HSE06 supercell at one k-point, with the atoms relaxed from where r²SCAN+rVV10 left them after a search in PBEsol, and corrected for its size, with r²SCAN+rVV10's changes of energy in a larger supercell of 114 atoms at four k-points", "program": "Our DFT code, after the semilocal runs in VASP 6.6.1, with our own scripts for the search, the relaxations and the size correction", "known_error": "As it's run here, 22 levels of single acceptors were 0.12 eV from measured ones on average, or 29% of their mean depth. It gave no value for 2 more, which may be the harder ones. The tests of the method as it's run here weren't blind: the calculation, and our rules for which values count, were refined after results on those cases had been seen, though nothing was fitted to them."}, "values": {"host_band_gap_eV": 1.35, "stable_charges": [0, -1], "transition_levels": [{"charges": "0/-1", "above_valence_band_eV": 0.26, "below_conduction_band_eV": 1.09, "doubt": "Its hole may be widely spread, which in so small a cell makes it too deep"}]}, "second_code": {"method": "For a random sample, VASP repeated this study in HSE06 with its own PAW files, from the same structures of r²SCAN's, which it relaxed. It shares the host's gap, the step from the supercell's k-point to the valence-band top, the permittivity and r²SCAN's changes in a larger supercell. It tried only the spins that r²SCAN had, and made no search for a lower state.", "levels_above_valence_band": {"(0/−1)": {"dft_eV": 0.26, "VASP_eV": 0.29, "difference_as_percent_of_the_gap": 1.8}}, "formation_energy_from_the_elements_in_mid_gap": {"dft_eV": 1.76, "VASP_eV": 1.67, "difference_as_percent": -5.3}}}, "DD-RSH-CAM": {"method": {"name": "DD-RSH-CAM supercell at one k-point, with the atoms relaxed from where r²SCAN+rVV10 left them after a search in PBEsol, and corrected for its size, with r²SCAN+rVV10's changes of energy in a larger supercell of 114 atoms at four k-points", "program": "Our DFT code, after the semilocal runs in VASP 6.6.1, with our own scripts for the search, the relaxations and the size correction", "known_error": "As it's run here, 20 levels of single acceptors were 0.53 eV from measured ones on average, or 122% of their mean depth, and mostly too deep. We count that as a miss. It gave no value for 4 more, which may be the harder ones. The tests of the method as it's run here weren't blind: the calculation, and our rules for which values count, were refined after results on those cases had been seen, though nothing was fitted to them."}, "values": {"host_band_gap_eV": 1.38, "stable_charges": [0, -1], "transition_levels": [{"charges": "0/-1", "above_valence_band_eV": 0.31, "below_conduction_band_eV": 1.07, "doubt": "Its hole may be widely spread, which in so small a cell makes it too deep"}]}, "second_code": {"method": "For a random sample, VASP repeated this study in DD-RSH-CAM with its own PAW files, from the same structures of r²SCAN's, which it relaxed. It shares the host's gap, the step from the supercell's k-point to the valence-band top, the permittivity and r²SCAN's changes in a larger supercell. It tried only the spins that r²SCAN had, and made no search for a lower state.", "levels_above_valence_band": {"(0/−1)": {"dft_eV": 0.31, "VASP_eV": 0.34, "difference_as_percent_of_the_gap": 2.5}}}}}, "agreement": "The functionals r²SCAN+rVV10, HSE06 and DD-RSH-CAM agree that this defect can turn negative (an acceptor level), and that it is stable at a charge of 0 and −1. A level counts here however deep it is, and needn't dope the crystal. The one level that can be compared is (0/−1): r²SCAN+rVV10, HSE06 and DD-RSH-CAM put it 7%, 19% and 22% of the way up their gaps, and differ by 15% of the gap. These results aren't independent: the hybrids start from r²SCAN+rVV10's structures and spins, or from each other's, and try no other charge, and r²SCAN+rVV10 takes HSE06's band edges.", "formation_energy_from_the_elements_in_mid_gap": {"about": "The guest comes from its element at 0 K, and any atom that it replaces returns to its own, so no compound limits their chemical potentials. The Fermi level is in the middle of HSE06's gap, and each method has its own lowest charge there. The elements have r²SCAN's structures and magnetic orders in each method, but for weak moments and moves worth under 0.05 eV, and any change that r²SCAN found in a larger supercell is added in each. Unless it's noted otherwise, the r²SCAN and rev-vdW-DF2 values are VASP's, shifted by our DFT code's difference from it on single points in r²SCAN. The HSE06 value comes from the same code and supercells as its levels, with no dispersion forces. The rev-vdW-DF2 value comes from single points in VASP on r²SCAN's structures and spins, at each charge within 0.5 eV of the lowest in r²SCAN. HSE06's and rev-vdW-DF2's formation energies haven't been checked against measurements.", "r²SCAN+rVV10": {"program": "VASP, shifted towards our DFT code", "charge": -1, "energy_eV": 1.51}, "HSE06": {"program": "our DFT code", "charge": -1, "energy_eV": 1.76, "by_charge_with_fermi_level_at_valence_band_top_eV": {"0": 2.17, "−1": 2.44}}, "rev-vdW-DF2": {"program": "VASP, shifted towards our DFT code", "charge": -1, "energy_eV": 1.47}, "agreement": {"on_the_sign": "they agree", "spread_eV": 0.29, "spread_as_percent_of_the_mean_size": 18}}, "explaining_quantities": {"about": "These are for the first supercell, and the charges that came out stable, except those whose energy is only an estimate. Each functional relaxes from the last one's structure, and stops once it's predicted to gain under 8 meV more (16 in r²SCAN, after its first step), so distances may be a few hundredths of an Å off its own minimum, or still the last one's. One k-point can split bonds that should be equal, by as much as 6% for a soft centre in a narrow gap, and so a splitting of that size doesn't show a real distortion. A guest's move off its site may be false too. Orbitals are Kohn–Sham ones at the supercell's one k-point, which misses the band edges, and count from that functional's own valence-band top with no correction for the cell's charge, so they aren't transition levels. The nearest atoms needn't all be bonded.", "host_band_edges_on_r²SCAN+rVV10's_structure_with_the_mean_potentials_aligned": {"r²SCAN+rVV10": {"valence_band_top_eV": 0.0, "conduction_band_bottom_eV": 1.02}, "HSE06": {"valence_band_top_eV": -0.29, "conduction_band_bottom_eV": 1.19}}, "host_static_permittivity_in_r²SCAN_principal_values": [5.8, 14.8, 14.8], "r²SCAN+rVV10": {"moments_and_shares": "within VASP's atomic spheres", "nearest_atoms_of_the_replaced_atom_Å": {"Mo": [2.4, 2.4, 2.4]}, "by_charge": {"0": {"no_atom_moved_in_this_functional": true, "nearest_atoms_Å": {"Mo": [2.0, 2.01, 2.02]}, "guest_off_its_site_Å": 0.54, "largest_move_of_a_host_atom_Å": 0.12, "the_cell's_moment_μB": 1, "moment_on_the_guest_μB": 0.15, "highest_filled_orbital": {"eV": -0.13, "percent_on_the_guest": 7}, "lowest_empty_orbital": {"eV": 0.11, "percent_on_the_guest": 12}}, "-1": {"no_atom_moved_in_this_functional": true, "nearest_atoms_Å": {"Mo": [2.02, 2.02, 2.02]}, "guest_off_its_site_Å": 0.5, "largest_move_of_a_host_atom_Å": 0.13, "the_cell's_moment_μB": 0, "highest_filled_orbital": {"eV": 0.25, "percent_on_the_guest": 11}, "lowest_empty_orbital": {"eV": 1.28, "percent_on_the_guest": 0}}}}, "HSE06": {"moments_and_shares": "Hirshfeld's and Voronoi's, in our DFT code", "nearest_atoms_of_the_replaced_atom_Å": {"Mo": [2.39, 2.39, 2.39]}, "by_charge": {"0": {"no_atom_moved_in_this_functional": true, "nearest_atoms_Å": {"Mo": [2.0, 2.0, 2.01]}, "guest_off_its_site_Å": 0.54, "largest_move_of_a_host_atom_Å": 0.12, "the_cell's_moment_μB": 1, "moment_on_the_guest_μB": 0.23, "highest_filled_orbital": {"eV": -0.22, "percent_on_the_guest": 6}, "lowest_empty_orbital": {"eV": 0.47, "percent_on_the_guest": 15}}, "-1": {"no_atom_moved_in_this_functional": true, "nearest_atoms_Å": {"Mo": [2.01, 2.01, 2.02]}, "guest_off_its_site_Å": 0.5, "largest_move_of_a_host_atom_Å": 0.13, "the_cell's_moment_μB": 0, "highest_filled_orbital": {"eV": 0.24, "percent_on_the_guest": 12}, "lowest_empty_orbital": {"eV": 1.65, "percent_on_the_guest": 0}}}}, "DD-RSH-CAM": {"moments_and_shares": "Hirshfeld's and Voronoi's, in our DFT code", "nearest_atoms_of_the_replaced_atom_Å": {"Mo": [2.39, 2.39, 2.39]}, "by_charge": {"0": {"no_atom_moved_in_this_functional": true, "nearest_atoms_Å": {"Mo": [2.0, 2.0, 2.01]}, "guest_off_its_site_Å": 0.54, "largest_move_of_a_host_atom_Å": 0.12, "the_cell's_moment_μB": 1, "moment_on_the_guest_μB": 0.26, "highest_filled_orbital": {"eV": -0.22, "percent_on_the_guest": 6}, "lowest_empty_orbital": {"eV": 0.55, "percent_on_the_guest": 16}}, "-1": {"no_atom_moved_in_this_functional": true, "nearest_atoms_Å": {"Mo": [2.01, 2.01, 2.02]}, "guest_off_its_site_Å": 0.5, "largest_move_of_a_host_atom_Å": 0.13, "the_cell's_moment_μB": 0, "highest_filled_orbital": {"eV": 0.24, "percent_on_the_guest": 12}, "lowest_empty_orbital": {"eV": 1.67, "percent_on_the_guest": 0}}}}}, "structure": {"host": {"relaxed_in": "r²SCAN+rVV10", "relaxed_by": "our DFT code", "cell": {"a": 3.173, "c": 12.436}, "sites": [["Mo", "2c", "1/3", "2/3", 0.25], ["S", "4f", "1/3", "2/3", 0.6249]], "starting_structure": "a measured one from the Crystallography Open Database"}, "defect_in_r²SCAN+rVV10": {"supercell_vectors_Å": [[9.52, 0.0, 0.0], [4.76, 8.244, 0.0], [0.0, 0.0, 12.436]], "the_16_nearest_atoms_from_the_guest_by_charge_Å": {"0": [["Mo", -1.5, -0.87, 1.0], ["Mo", 1.52, -0.86, 1.01], ["Mo", 0.01, 1.75, 1.01], ["S", 0.0, 0.0, 2.69], ["S", -1.56, 2.71, -0.56], ["S", 1.57, -2.71, -0.56], ["S", 1.56, 2.72, -0.56], ["S", -1.57, -2.72, -0.56], ["S", 3.14, 0.0, -0.56], ["S", -3.14, 0.0, -0.56], ["Mo", 0.01, -3.66, 0.98], ["Mo", -3.17, 1.84, 0.98], ["Mo", 3.18, 1.84, 0.97], ["S", -3.17, 0.0, 2.52], ["S", -1.58, -2.74, 2.52], ["S", 3.17, 0.0, 2.52]], "-1": [["Mo", -1.5, -0.86, 1.05], ["Mo", 1.5, -0.86, 1.05], ["Mo", 0.01, 1.73, 1.05], ["S", 0.0, 0.0, 2.73], ["S", -1.56, 2.71, -0.52], ["S", 1.57, -2.7, -0.52], ["S", -1.57, -2.71, -0.53], ["S", -3.13, 0.0, -0.53], ["S", 1.56, 2.72, -0.53], ["S", 3.14, 0.0, -0.53], ["Mo", 0.01, -3.66, 1.02], ["Mo", -3.16, 1.84, 1.02], ["Mo", 3.18, 1.84, 1.02], ["S", -1.58, -0.91, -3.61], ["S", 1.59, -0.91, -3.61], ["S", 0.01, 1.83, -3.61]]}}}, "notes": {"on all the methods": ["Charges from +1 to −1 were calculated, in a supercell of 54 atoms whose images lie 9.5 Å apart. There, at one mean-value k-point, away from Γ, VASP relaxed 17 defect structures with PBEsol, and then, with r²SCAN+rVV10, the best at each charge that the defect held. A relaxation stops, often at its first step in the second functional, once it is predicted to gain under 4 meV more in the first or 8 meV in the second (16 after its first step), and that gain is counted. One that runs out of steps may have up to 50 meV left. The size correction (after Kumagai and Oba) uses a static permittivity of 5.8 to 14.8 by axis. That correction takes the crystal as uniform, and served for the search's comparisons of sites, structures and spins in PBEsol and r²SCAN+rVV10, and for relaxation energies. For the formation energies and levels it was then replaced, in each functional and supercell, by a like correction for a Gaussian charge in a stack of dielectric slabs, one for each layer, with 0.7 Å of vacuum between them and the same overall permittivities. That includes a dipole across the nearest gap between layers, whose size was matched to the far atoms' potentials. None of the tests against measurements used the slabs. Of the structures in PBEsol, 8 began from random distortions, at charges of 0 and −1. Where PBEsol left other forms near the best there, the lowest few were relaxed in r²SCAN+rVV10 too. That stage found no clearly lower state that is counted.", "Each layer's mean position in its plane was held, since in a supercell one defect can make whole layers slide, as it couldn't in a large crystal.", "Only the nearest neighbours are listed, so longer bonds may be left out.", "Every value leaves out spin–orbit coupling, which in r²SCAN+rVV10 hardly changes the host's gap.", "The host was relaxed with its symmetry kept. On a coarser k-mesh that both codes took, VASP's gap with the supercell's PAW files differs from our DFT code's in HSE06 by +0.013 eV (+0.9%), and in DD-RSH-CAM by +0.011 eV (+0.7%).", "DD-RSH-CAM's share of exact exchange comes from the electronic permittivity in r²SCAN, and wasn't made self-consistent. Fitted to the screening in the random-phase approximation on r²SCAN's bands, its inverse range is 1.39 Å⁻¹.", "The search can still miss a lower structure. In 91 settled defects of a random sample, twelve further random starting structures at each charge that they held lowered the least energy at some Fermi level by over 0.1 eV in 11, in r²SCAN's first supercell. The median of those falls was 0.4 eV (17% of the gap), and the largest 1.9 eV. Counting unstable charges too, 27 of 424 states fell by over 0.1 eV. This record's values include no such further random structures.", "To scale any error here, 0.1 eV is 6.8% of this crystal's gap in HSE06. The tests and other runs of ours that the methods' notes cite mostly used earlier builds of the programs."], "on r²SCAN+rVV10": ["Aligned by the mean electrostatic potential, HSE06's valence-band top lies 0.29 eV below r²SCAN+rVV10's, and its conduction-band bottom 0.17 eV above r²SCAN+rVV10's, whose gap is 1.02 eV with the supercell's settings. Unless it is said below, a deep level stays put while those edges move, so its depth changes by that edge's shift.", "With r²SCAN+rVV10, VASP also relaxed the states that are stable or nearly so in a larger supercell, of 114 atoms whose images lie 13.8 Å apart, and corrected them likewise. That changed their energies by +0.04 eV at 0 and −0.02 eV at −1. In that cell they and the perfect crystal were last relaxed with four k-points in place of one, which by itself changed their energies by up to 0.01 eV, except that a state with a trapped or a widely spread carrier kept one, and takes that change from a state without it. The results include those changes, while the structures are the first cell's. Any other charge takes the change of the nearest one that was repeated. Counting from the valence-band top, the first cell alone gave (0/−1) at 0.16 eV.", "At a charge of 0 the hole has a wide orbital made of the band's own states, so that hole's energy is counted from the valence-band top, and moves with it from r²SCAN to HSE06.", "At a charge of −1, it has 3 Mo at 2.02 Å, where S had 3 Mo at 2.40 Å, and lies 0.5 Å off the site. At a charge of 0, with one unpaired electron and 58% of the atoms' spin on one N and three Mo, it has 3 Mo at 2.01 Å, where S had 3 Mo at 2.40 Å, and lies 0.5 Å off the site.", "These further numbers aren't settled. At a charge of 0 the search for a trapped hole found one that is bound by 0.25 eV, but only 13% of it lies on its leading atom. The distortion that traps the hole costs 0.06 eV, so that its light would peak at 1.16 eV.", "N₂ is taken as no richer than at 1000 K and 1 bar, and all else is at 0 K.", "The level (0/−1) is probably shallow, since nearly all of its depth is the correction for the cell's size.", "The chemical potentials rest on energies at 0 K in r²SCAN+rVV10, by our DFT code, of the elements, the host and any competing phases, each relaxed within its symmetry and searched for lower magnetic states in small cells. Those phases were picked from lists of known and predicted crystals by earlier calculations and learned potentials' estimates, so one may have been missed. Unmeasured cells that seem to be only the host with a little of the guest weren't counted.", "The potentials depend on a compound of which our lists have no measured structure. If it isn't really so stable, the defect would usually cost less."], "on HSE06": ["Our DFT code then relaxed the perfect cell and two of the defect's structures in HSE06, on the same lattice but without dispersion forces. The perfect cell's atoms moved by up to 0.02 Å, which gained 0.14 eV, and the defect's structures were given the same moves beforehand. The valence-band top and the gap of 1.35 eV are HSE06's by our DFT code for the crystal's own cell, whose atoms were relaxed likewise, but on a k-mesh and with its symmetry kept. That narrowed the gap by 0.13 eV.", "A carrier is widely spread in the hybrid. In so small a cell such a hole's exchange with itself and the size correction tend to make its level too deep, and it may really be shallow.", "At each structure's end our DFT code searched for a lower electronic state, with the net spin free. The atoms were held in that search, so it can miss a state that is lower only once they have moved. For the states that count it found none more than 0.03 eV lower.", "With r²SCAN+rVV10, VASP also relaxed the states that are stable or nearly so in a larger supercell, of 114 atoms whose images lie 13.8 Å apart, and corrected them likewise. That changed their energies by +0.04 eV at 0 and −0.02 eV at −1. In that cell they and the perfect crystal were last relaxed with four k-points in place of one, which by itself changed their energies by up to 0.01 eV, except that a state with a trapped or a widely spread carrier kept one, and takes that change from a state without it. HSE06 wasn't run in that cell, and its energies at those charges are given the same changes. Any other charge takes the change of the nearest one that was repeated.", "As the Fermi level rises through the gap, the defect's charge goes from 0 to −1. (0/−1) lies 0.26 eV above the valence-band top and 1.09 eV below the conduction-band bottom. No positive state was found to be stable in the gap.", "Counting from the valence-band top, the study from r²SCAN+rVV10's energies, in HSE06's gap of 1.48 eV on r²SCAN's structure, has (0/−1) at 0.11 eV.", "At a charge of −1, it has 3 Mo at 2.01 Å, where S had 3 Mo at 2.39 Å, and lies 0.5 Å off the site. At a charge of 0, with one unpaired electron and 54% of the atoms' spin on one N and two Mo, it has 3 Mo at 2.00 Å, where S had 3 Mo at 2.39 Å, and lies 0.5 Å off the site.", "The defect's own relaxation in HSE06 gained 0.00 eV at 0 and 0.00 eV at −1. At a charge of 0 a carrier has a wide orbital, which in so small a cell gains up to 0.13 eV too much by exchange with itself, so it may be bound that much less.", "The following capture's numbers are only for information, and aren't settled, since a carrier has a wide orbital, which so small a cell confines. At a charge of 0 the defect can capture an electron from the conduction-band bottom, which frees 1.09 eV. The atoms then move, by 0.4 amu^½ Å in mass-weighted distance, and give 0.03 eV to phonons, so the emission peaks at 1.05 eV. They relax too little within the cell for the phonons' energy to be told from noise, but by a classical estimate the band is 0.10 eV wide at half its height at 300 K. As it came, that energy is 52 meV, for a Huang–Rhys factor of 0.6, which is only for information. The two states' parabolas cross 8.2 eV up, which is the classical barrier to capture without light. Any error in HSE06's gap passes into these energies."], "on DD-RSH-CAM": ["Our DFT code then relaxed the perfect cell and two of the defect's structures in DD-RSH-CAM, on the same lattice but without dispersion forces. The perfect cell's atoms moved by up to 0.02 Å, which gained 0.14 eV, and the defect's structures were given the same moves beforehand. The valence-band top and the gap of 1.38 eV are DD-RSH-CAM's by our DFT code for the crystal's own cell, whose atoms were relaxed likewise, but on a k-mesh and with its symmetry kept. That narrowed the gap by 0.11 eV. DD-RSH-CAM's share of exact exchange falls from 100% at short range to 8% at long range, which is the inverse of the crystal's electronic permittivity, and is half way between at 0.3 Å. Where a band edge is made of d levels whose shell isn't full, DD-RSH-CAM's gap can be far too wide: by 1 to 3 eV in the monoxides from MnO to NiO (Liu et al., 2020, J. Phys.: Condens. Matter 32, 015502). In our tests it is 0.7 eV too wide in TiO₂, whose shell is empty, and in LiCoO₂, whose cobalt has no moment, it is 6.5 eV where HSE06 gives 4.2.", "A carrier is widely spread in the hybrid. In so small a cell such a hole's exchange with itself and the size correction tend to make its level too deep, and it may really be shallow.", "At each structure's end our DFT code searched for a lower electronic state, with the net spin free. The atoms were held in that search, so it can miss a state that is lower only once they have moved. For the states that count it found none more than 0.03 eV lower.", "With r²SCAN+rVV10, VASP also relaxed the states that are stable or nearly so in a larger supercell, of 114 atoms whose images lie 13.8 Å apart, and corrected them likewise. That changed their energies by +0.04 eV at 0 and −0.02 eV at −1. In that cell they and the perfect crystal were last relaxed with four k-points in place of one, which by itself changed their energies by up to 0.01 eV, except that a state with a trapped or a widely spread carrier kept one, and takes that change from a state without it. DD-RSH-CAM wasn't run in that cell, and its energies at those charges are given the same changes. Any other charge takes the change of the nearest one that was repeated.", "As the Fermi level rises through the gap, the defect's charge goes from 0 to −1. (0/−1) lies 0.31 eV above the valence-band top and 1.07 eV below the conduction-band bottom. No positive state was found to be stable in the gap.", "Counting from the valence-band top, the study from r²SCAN+rVV10's energies, in HSE06's gap of 1.5 eV, has (0/−1) at 0.11 eV. That puts (0/−1) 1.37 eV below HSE06's conduction-band bottom.", "At a charge of −1, it has 3 Mo at 2.01 Å, where S had 3 Mo at 2.39 Å, and lies 0.5 Å off the site. At a charge of 0, with one unpaired electron and 57% of the atoms' spin on one N and two Mo, it has 3 Mo at 2.00 Å, where S had 3 Mo at 2.39 Å, and lies 0.5 Å off the site.", "The defect's own relaxation in DD-RSH-CAM gained 0.00 eV at 0 and 0.00 eV at −1. At a charge of 0 a carrier has a wide orbital, which in so small a cell gains up to 0.16 eV too much by exchange with itself, so it may be bound that much less.", "The following capture's numbers are only for information, and aren't settled, since a carrier has a wide orbital, which so small a cell confines. At a charge of 0 the defect can capture an electron from the conduction-band bottom, which frees 1.07 eV. The atoms then move, by 0.4 amu^½ Å in mass-weighted distance, and give 0.03 eV to phonons, so the emission peaks at 1.04 eV. They relax too little within the cell for the phonons' energy to be told from noise, but by a classical estimate the band is 0.10 eV wide at half its height at 300 K. As it came, that energy is 50 meV, for a Huang–Rhys factor of 0.7, which is only for information. The two states' parabolas cross 8.3 eV up, which is the classical barrier to capture without light. Any error in DD-RSH-CAM's gap passes into these energies."]}, "run_times": ["HSE06 single point, with a search for lower states, in our DFT code (54 atoms): 465 s on 8 vCPUs (AMD EPYC).", "HSE06 relaxation, with a search for lower states, in our DFT code (54 atoms): 175 s on 8 vCPUs (AMD EPYC).", "HSE06 band edges of the host in our DFT code, 2 runs (6 atoms): 19 s each on 16 vCPUs (AMD EPYC).", "HSE06 relaxation of the host's own cell in our DFT code (6 atoms): 13 s on 8 vCPUs (AMD EPYC).", "HSE06 relaxation, with a search for lower states, in our DFT code, 2 runs (54 atoms): 15 to 20 s each on one H200.", "DD-RSH-CAM single point, with a search for lower states, in our DFT code (54 atoms): 656 s on 8 vCPUs (Intel Xeon).", "DD-RSH-CAM relaxation, with a search for lower states, in our DFT code (54 atoms): 242 s on 8 vCPUs (AMD EPYC).", "DD-RSH-CAM band edges of the host in our DFT code, 2 runs (6 atoms): 19 to 24 s each on 16 vCPUs (AMD EPYC).", "DD-RSH-CAM relaxation of the host's own cell in our DFT code (6 atoms): 11 s on 8 vCPUs (AMD EPYC).", "DD-RSH-CAM relaxation, with a search for lower states, in our DFT code, 2 runs (54 atoms): 26 to 30 s each on one H200.", "HSE06 single point, with a search for lower states, in our DFT code (54 atoms): 12 s on one H200.", "DD-RSH-CAM single point, with a search for lower states, in our DFT code (54 atoms): 12 s on one H200.", "HSE06 single point of a reference in our DFT code, 2 runs (2 to 32 atoms): 8 to 83 s each on 8 vCPUs (AMD EPYC).", "r²SCAN+rVV10 single point, with a search for lower states, in our DFT code, 3 runs (54 atoms): 80 to 200 s each on 8 vCPUs (AMD EPYC, Intel Xeon).", "r²SCAN+rVV10 single point of a reference in our DFT code, 2 runs (2 to 32 atoms): 3 to 7 s each on 8 vCPUs (AMD EPYC)."]}